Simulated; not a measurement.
{"formula": "Ca2FeWO6", "space_group": "P2_1/c", "property": "vacancy", "of": {"defect": "O vacancy", "site": ["O", "4e", 0.3723, 0.2181, 0.0528], "charge": 0}, "method": {"name": "r²SCAN+U (U = 2.5 eV on Fe and 3 eV on W) supercell, relaxed in a fixed cell", "program": "dft", "known_error": ""}, "notes": ["Those differ slightly, which adds to the error of any difference between the runs, and can by itself fail a check.", "It is in an antiferromagnetic supercell of 80 atoms that repeats every 10.9 Å.", "With a U, the energy of elemental O has a shift that is fitted to measured formation enthalpies.", "In the compound the chemical potential of O is at most its element's, and wherever it is lower, the vacancy costs less by as much.", "Only the neutral defect was calculated, though in a crystal with a gap a charged one may cost less.", "An element's sites are numbered in the order in which the structure lists them.", "The values leave out spin–orbit coupling.", "The remaining notes are on the crystal's structure and ground state.", "In our tests on oxides, the gap in r²SCAN with a U missed measured ones by 0.5 eV on average, and was about as often too wide as too narrow.", "r²SCAN+U can choose the wrong magnetic order, or give one to a crystal that really has none."], "caution": "The crystal's structure or ground state is in some doubt; see the notes after the results.", "structure": {"cell": {"a": 5.445, "b": 5.675, "c": 9.448, "beta": 126.05}, "sites": [["Ca", "4e", 0.2629, 0.0599, 0.7473], ["Fe", "2a", 0, 0, 0], ["W", "2d", 0.5, 0, 0.5], ["O", "4e", 0.1588, 0.0317, 0.2576], ["O", "4e", 0.261, 0.6847, 0.0471], ["O", "4e", 0.3723, 0.2181, 0.0528]], "relaxed_in": "r²SCAN+U (U = 2.5 eV on Fe and 3 eV on W)", "starting_structure": "a calculated one from the Materials Project"}, "values": {"formation_energy_with_its_atom_put_in_its_element_eV": 5.81, "element_as": "O₂'s fitted energy", "change_of_net_moment_muB": 0.0}, "ground_state": {"method": "r²SCAN+U", "program": "dft", "energy_above_hull_meV_per_atom": 0, "magnetic_order": "antiferromagnetic"}, "notes_on_the_results": {"notes": ["Of the sites that DFT relaxed, the cheapest is O3.", "Relaxing moves the nearest atoms: 1 W by 0.06 Å outwards; 1 Fe by 0.02 Å inwards.", "The crystal's gap in r²SCAN+U is 1.77 eV, and the vacancy leaves 2.0 electrons in it, about 0.4 eV above the valence band.", "Taken as a simple anion's, the vacancy frees two electrons. A U can hold them on single atoms, so relaxations were started with them on chosen atoms, and with none chosen. In the lowest, they go partly to 1 W at 1.9 Å from the empty site. The moment within that atom's sphere is 0.3 μB, against 0.0 in the crystal. Of the three starts, one ended in that state. The start on 1 W at 1.9 Å ended with them on 1 W at 1.9 Å, 0.09 eV higher, and with a net moment of 2.0 μB in the cell against the lowest's 0.0. The start on 1 W at 1.9 Å and 1 W at 4.2 Å ended with them partly on 1 W at 1.9 Å, 0.09 eV higher, and with a net moment of 2.0 μB in the cell against the lowest's 0.0. Other placements may be lower.", "A learned potential (PET-OMat) gave DFT its first guesses, and found no other low minimum by pushing the atoms around this vacancy. Also relaxed: O2, 0.06 eV higher (its largest move is O's 0.22 Å and its highest filled level lies about 0.5 eV above the valence band); O1, 0.09 eV higher (its largest move is O's 0.21 Å and its highest filled level lies about 0.4 eV above the valence band).", "The remaining notes are on the crystal's structure and ground state.", "The lowest calculated mixture of competing phases rests on the fitted energy of Fe, with which that metal's compounds are usually off by 0.1 eV for each of its atoms, and seldom by over 0.3. Alloys and other metal-rich compounds of Fe are left out in r²SCAN+U, and one of them might lower the mixture."]}, "run_times": {"this_property": ["The learned potential PET-OMat, relaxations of a supercell with a vacancy (79 atoms, 3 defect positions): 74 s on 16 vCPUs (AMD EPYC).", "r²SCAN+U single point, 5 runs (79 atoms, spin-polarised): from 68 s (16 k-points) to 2.6 min (6 k-points) on 16 vCPUs, summing to 9.0 min.", "r²SCAN+U relaxation in a fixed cell, 9 runs (6 k-points, spin-polarised): from 98 s (79 atoms, 7 steps) to 4.8 min (79 atoms, 14 steps) on 16 vCPUs (AMD EPYC), summing to 26 min.", "r²SCAN+U single point, 2 runs (40 atoms, spin-polarised): 29 s (12 k-points) and 41 s (32 k-points) on 4 vCPUs.", "r²SCAN+U single point (79 atoms, 6 k-points, spin-polarised): 3.8 min on 16 vCPUs (AMD EPYC).", "r²SCAN+U relaxation in a fixed cell (79 atoms, 6 k-points, spin-polarised, 9 steps): 15 min on 16 vCPUs (AMD EPYC).", "Together these used 15 vCPU-hours.", "Its runs, timed or not, include those on the perfect crystal, but not any shared ones behind its element's energy."]}}